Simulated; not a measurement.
{"formula": "Y4NiAg", "space_group": "F-43m", "property": "optical response and colour of a metal", "method": {"name": "r²SCAN", "program": "dft", "known_error": "In our tests on 21 metals, its reflectance near 633 nm missed the measured one by 4 percentage points in the median, but by 19 to 28 in copper, TiN and AuAl₂, and in an earlier test by 38 in VN."}, "notes": ["The spectrum is that of independent particles, without local fields or spin–orbit coupling. The free electrons' damping isn't calculated, but taken as 0.1 eV. The transitions between bands are smeared by 0.1 eV, and their lifetimes, which would smooth peaks and dips, are left out.", "A reflectance is a flat surface's at normal incidence, and the colour is that of its mirror reflection in daylight. They and ε are means over polarisations. The film is free-standing and has that mean ε, and the sunlight is AM1.5G. The sphere is far smaller than the wavelength, and a value for a range is a mean over photon energy. The dip is the lowest clear local minimum from 390 to 750 nm, and its place is only rough.", "The lowest plasmon is taken as the first energy at which ε₁ rises through zero with an ε₂ under 2, or under 5 if that zero is sharp. The strongest peak of energy loss can lie far higher. Over 8 eV ε₁ often grazes zero, so the plasmon can be many eV wide, and another zero could have counted. Its energy hasn't been tested against measurement."], "structure": {"cell": {"a": 13.388}, "sites": [["Y", "16e", 0.1008, 0.1008, 0.1008], ["Y", "24f", 0.3138, 0, 0], ["Y", "24g", 0.5609, 0.25, 0.25], ["Ni", "16e", 0.893, 0.893, 0.893], ["Ag", "16e", 0.3309, 0.3309, 0.3309]], "relaxed_in": "r²SCAN", "starting_structure": "a calculated one from the Alexandria database"}, "values": {"unscreened_plasma_energy_of_free_electrons_eV": 1.05, "lowest_plasmon_eV": 12.3, "interband_onset_eV": null, "reflectance_percent": {"450 nm": 60, "550 nm": 57, "633 nm": 54, "650 nm": 53}, "permittivity_at_633_nm": {"ε1": 1.9, "ε2": 22}, "dip_in_reflectance": {"wavelength_nm": 670, "reflectance_percent": 52}, "interband_ε2": {"0.5 eV": 72, "0.75 eV": 42, "1 eV": 35, "1.25 eV": 32, "1.5 eV": 23, "2 eV": 22, "3 eV": 9.7, "5 eV": 4.7}, "colour_CIELAB": {"L*": 80, "a*": -1, "b*": -3, "C*": 3}, "sunlight_absorbed_by_an_opaque_piece_percent": 42, "daylight_through_a_10_nm_film_percent": 21, "absorption_of_a_small_sphere_in_water_um2_per_um3": {"400 to 700 nm": 17, "700 to 1350 nm": 5.5}, "mean_interband_ε2_from_800_to_2500_nm": 37}, "ground_state": {"method": "r²SCAN", "program": "dft", "energy_above_hull_meV_per_atom": 0, "magnetic_order": "none"}, "notes_on_the_results": {"notes": ["The mean ε₁ first rises through zero at 0.64 eV, but with an ε₂ of 46 that is too damped to count as a plasmon. The lowest zero that is sharp, or has little loss, is the plasmon at 12.30 eV.", "The mean ε₂ of the transitions between bands is already over 1 at 0.3 eV, the lowest energy that is looked at, so no onset is given. A clear window, in which it stays under 1 just above the plasmon, is looked for only where the plasmon lies under 5 eV.", "The absorption of a small sphere of it in water has no strong, clear peak between 0.5 and 5 eV, but rises to 94 μm² per μm³ by 5 eV. The sphere's plasmon needs ε₁ near −3.5 and a small ε₂."]}, "run_times": {"this_property": ["r²SCAN single point with independent-particle optics (24 atoms, 5×5×5 k-mesh, 428 bands, k·p interpolation between the k-points): 5.3 min on 4 vCPUs (Intel Xeon)."]}}